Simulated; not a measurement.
{"formula": "HfTaMn", "space_group": "Imma", "property": "electric field gradients and quadrupole couplings", "method": {"name": "r²SCAN", "program": "dft", "known_error": "In our tests on 74 crystals, none a known magnet or with a U, 83 quadrupole couplings lay typically 10% from the measured ones, but small ones can be far off, and in four salts with nearly degenerate d orbitals Fe's Mössbauer splittings were mostly 1.6 to 3 times too large."}, "notes": ["The gradients are for atoms at rest. Vzz is the tensor's principal value of largest size. A coupling is the size of eQVzz/h, for the isotope's tabulated quadrupole moment Q (Stone, IAEA, INDC(NDS)-0833, 2021).", "Spin–orbit coupling is left out, which can move the gradients at and beside Hf and Ta. In our tests it moved some heavy elements' by next to nothing, and Bi's in Bi₂Se₃ by over half.", "The gradients are those of the magnetic state, whose order, uneven filling of the orbitals or slight distortion can give a site a gradient or an asymmetry that the structure's symmetry forbids. Where it makes a site's atoms differ, the largest is given. An NQR line leaves out the hyperfine field of that order, which would split it.", "The remaining notes are on the crystal's structure and ground state.", "r²SCAN can give a metal moments that are too large, or that the real one lacks, and can choose the wrong order."], "caution": "Some of these results are doubtful; see the notes after them.", "values": {"sites": {"Hf": {"Vzz_1e21_V_per_m2": 8.35, "asymmetry": 0.49, "isotope": "177Hf", "quadrupole_coupling_size_MHz": 681, "highest_NQR_line_MHz": 142}, "Ta": {"Vzz_1e21_V_per_m2": 7.19, "asymmetry": 0.92, "isotope": "181Ta", "quadrupole_coupling_size_MHz": 551, "highest_NQR_line_MHz": 107}, "Mn": {"Vzz_1e21_V_per_m2": -1.92, "asymmetry": 0.52, "Vzz_axis": "at 44° to its shortest bond (to Ta)", "isotope": "55Mn", "quadrupole_coupling_size_MHz": 15.3, "highest_NQR_line_MHz": 4.38}}}, "structure": {"cell": {"a": 5.321, "b": 5.465, "c": 7.144}, "sites": [["Hf", "4e", 0, 0.25, 0.6183], ["Ta", "4a", 0, 0, 0], ["Mn", "4c", 0.25, 0.25, 0.25]], "relaxed_in": "r²SCAN", "starting_structure": "a calculated one from the Alexandria database"}, "ground_state": {"method": "r²SCAN", "program": "dft", "energy_above_hull_meV_per_atom": 38, "magnetic_order": "ferromagnetic", "kind_of_order_is_decided_in_this_method": false}, "notes_on_the_results": {"notes": ["By Löwdin's projections, Mn's d orbitals hold 5.83 electrons, and dxy + dx²−y² − (dxz + dyz)/2 − dz² is −0.08, with z along the axis of Vzz. These counts move charge from anions to cations, so they compare only between sites with like neighbours, and to about 0.03 electron. A positive imbalance makes Vzz more positive, but uneven p orbitals, which aren't counted, often outweigh it.", "At Hf and Ta, a coarser mesh of k-points may change the gradient by up to a quarter, or by 0.04 × 10²¹ V/m² where it is small.", "Where the asymmetry is near 1, Vzz's sign and axis say little.", "The remaining notes are on the crystal's structure and ground state.", "The magnetic order is undecided, since the lowest states are too close to rank with confidence."]}, "run_times": {"this_property": ["r²SCAN single point with electric field gradients, 2 runs (6 atoms, spin-polarised): 44 s (12×12×12 k-mesh) and 1.7 min (3,888 k-points) on 16 vCPUs (AMD EPYC).", "r²SCAN single point (6 atoms, 1,008 k-points, spin-polarised): 38 s on 16 vCPUs (AMD EPYC).", "Together these used 49 vCPU-minutes."]}}